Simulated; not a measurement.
{"formula": "KAg2ZnF5", "space_group": "Immm", "property": "electric field gradients and quadrupole couplings", "method": {"name": "r²SCAN", "program": "dft", "known_error": "In our tests on 74 crystals, 83 quadrupole couplings of various elements lay typically 10% from the measured ones, and within 25% four times in five, though small ones can be far off."}, "notes": ["The gradients are for atoms at rest. Vzz is the tensor's principal value of largest size. A coupling is the size of eQVzz/h, for the isotope's tabulated quadrupole moment Q (Stone, IAEA, INDC(NDS)-0833, 2021). A site's number counts its element's sites in the structure's order.", "The remaining notes are on the crystal's structure and ground state.", "r²SCAN puts Cu's and Ag's filled d levels too high, so such a compound's gap is typically 1 to 2 eV too narrow, and can close."], "caution": "Some of these results are doubtful; see the notes after them.", "values": {"sites": {"K": {"Vzz_1e21_V_per_m2": 1.48, "asymmetry": 0.54, "isotope": "39K", "quadrupole_coupling_size_MHz": 2.15, "highest_NQR_line_MHz": 1.13}, "Ag": {"Vzz_1e21_V_per_m2": 4.64, "asymmetry": 0.95}, "Zn": {"Vzz_1e21_V_per_m2": 0.54, "asymmetry": 0.3, "Vzz_axis": "along b", "isotope": "67Zn", "quadrupole_coupling_size_MHz": 1.58, "highest_NQR_line_MHz": 0.465}, "F1": {"Vzz_1e21_V_per_m2": 7.12, "asymmetry": 0.75}, "F2": {"Vzz_1e21_V_per_m2": 6.18, "asymmetry": 0.21}}}, "structure": {"cell": {"a": 3.943, "b": 5.787, "c": 11.594}, "sites": [["K", "2a", 0, 0, 0], ["Ag", "4j", 0.5, 0, 0.2835], ["Zn", "2c", 0.5, 0.5, 0], ["F", "2d", 0.5, 0, 0.5], ["F", "8l", 0, 0.2439, 0.3749]], "relaxed_in": "r²SCAN", "starting_structure": "a calculated one from the Alexandria database"}, "ground_state": {"method": "r²SCAN", "program": "dft", "energy_above_hull_meV_per_atom": 51, "magnetic_order": "none"}, "notes_on_the_results": {"notes": ["Where the asymmetry is near 1, Vzz's sign and axis say little."]}, "run_times": {"this_property": ["r²SCAN single point with electric field gradients (9 atoms, 320 k-points): 20 s on 4 vCPUs (Intel Xeon)."]}}